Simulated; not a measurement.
{"formula": "TiNi2Cu", "space_group": "I4/mmm", "property": "orbital make-up of the electronic states", "method": {"name": "r²SCAN, with Löwdin's projections of the states", "program": "our DFT code", "known_error": "In our tests on 61 crystals, our DFT code and VASP agreed within 0.05 eV on a centre and 1 point on a share nine times in ten, but another choice of orbitals often changes a share by 10 to 60% of itself, and typically moves a centre by 0.1 eV, or by 0.3 for an early metal's d and 0.7 for a metal's p."}, "notes": ["Our DFT code projects the states on free atoms' orbitals, made orthogonal by Löwdin's method, and our own script averages over energy, so counts and shares are approximate.", "A shell's centre is the mean energy of the middle 80% of its filled states, over all its element's atoms, and its marks are the means around their 10% and 90% points. Its count includes its share of the bonds, so a formally empty shell has one too.", "Energies are from the Fermi level, and states are counted down to −12 eV, or −17 for Ti 3d. A shell may have gaps between its marks, so its centre is a mean and needn't be a level. Weight in a distant band can pull a mark far out, and the centre too.", "Densities of states are of both spins, and are converged to about 5%, except beside narrow peaks and in dips. Those at the Fermi level are averaged over about 0.1 eV, so beside a steep edge they take in its tail.", "The rest of the states lies in shells that aren't named, such as most elements' outer s, or in no orbital, as between the atoms. Most metals' empty p shells aren't projected on, so their neighbours' counts and shares take in part of that weight."], "structure": {"cell": {"a": 3.657, "c": 7.039}, "sites": [["Ti", "2a", 0, 0, 0], ["Ni", "4d", 0, 0.5, 0.25], ["Cu", "2b", 0, 0, 0.5]], "relaxed_in": "r²SCAN", "starting_structure": "a calculated one from the Alexandria database"}, "values": {"filled_shells": {"Ti 3d": {"electrons_per_atom": 3.0, "centre_eV": -2.52, "lower_mark_eV": -4.8, "upper_mark_eV": -0.5}, "Ni 3d": {"electrons_per_atom": 8.9, "centre_eV": -2.13, "lower_mark_eV": -3.9, "upper_mark_eV": -1.0}, "Cu 3d": {"electrons_per_atom": 9.7, "centre_eV": -3.51, "lower_mark_eV": -4.5, "upper_mark_eV": -1.8}}, "states_at_the_fermi_level_per_eV_per_atom": 0.43, "mean_states_per_eV_per_atom_in_ranges_from_the_fermi_level": {"−1.5 to 0 eV": 1.24, "−0.3 to 0 eV": 0.47, "0 to 0.3 eV": 0.41, "0 to 1.5 eV": 0.68}, "shares_at_the_fermi_level_percent": {"Ti 3d": 43, "Ni 3d": 27, "Cu 3d": 6, "the rest": 24}, "states_at_the_fermi_level_per_eV_per_atom_of_its_element": {"Ti 3d": 0.73, "Ni 3d": 0.23, "Cu 3d": 0.11}}, "ground_state": {"method": "r²SCAN", "program": "our DFT code", "energy_above_hull_meV_per_atom": 9, "magnetic_order": "none"}, "notes_on_the_results": {"notes": ["Within 1.5 eV of the Fermi level the density of states, per eV and atom and averaged over about 0.1 eV, is highest (2.61) at −1.25 eV. It stays above half of that from −2.83 to −0.93 eV, which reaches beyond those 1.5 eV. Within 1.5 eV of the Fermi level it is lowest (0.28) at +0.55 eV."]}, "run_times": {"this_property": ["Our DFT code, r²SCAN single point with density of states (4 atoms, 11×11×11 k-mesh, 20×20×20 k-mesh for the density of states): 28 s on 4 vCPUs (AMD EPYC)."]}}